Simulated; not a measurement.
{"fragment": "SiH3N(CH3)2", "formula": "SiC2H9N", "face": "tetragonal WSi₂(112)", "about": "Part of a network of reactions for the thermal atomic layer deposition of WSi2 on itself. The slab was cut from the crystal at rev-vdW-DF2's lattice (a = 3.226, c = 7.858 Å), and is 8.4 Å thick, with its lowest 57% of atoms held and Si outermost. In rev-vdW-DF2 it had the lowest surface energy of 19 endings of 9 low-index faces that aren't polar, each in its smallest cell, at chemical potentials midway between those of the film's equilibria with its two neighbouring solids. In rev-vdW-DF2's tests of this slab with Cl, CO and an adatom, a finer k-mesh than the energies' moved an energy of adsorption by up to 0.005 eV (0.3%), a wider cell (where the site was the same) by 0.04 eV (2.4%), and more held layers by 0.09 eV (5.5%), where the percentages are of those energies' mean size. Its outer atoms shift off their symmetric places, in patterns that lie within 0.02 eV a cell of one another. The film is taken to be this form of the crystal, though it may grow in another, or be amorphous.", "method": "Plane-wave PAW DFT. rev-vdW-DF2 made the structures and vibrations, from starts that learned potentials proposed, and r²SCAN+rVV10, optB88-vdW and RPBE are single points on those structures. optB88-vdW is close kin to rev-vdW-DF2, so their agreement shows little, and RPBE has no dispersion, so it binds large fragments too weakly. A star marks what is adsorbed. Each fragment is alone in its cell on a clean face, where a film that grows is crowded and rough. Energies are electronic, with no zero-point energy unless they say so. The slab is W24Si60, with its lowest 48 atoms held, in a cell of 1.24 nm² by 25 Å, with a dipole correction. Its k-mesh is 2×2 shifted for structures and 3×3 for energies, which are extrapolated from a Gaussian smearing of 0.2 eV. Each energy had a search for lower electronic states. rev-vdW-DF2's also tested for a magnet, and the other methods have spin only where it found one. Free molecules and solids were relaxed in rev-vdW-DF2 too, in cells and meshes of their own, and each method has one cutoff for them and the slab. Atoms count as bonded within 1.22 times the sum of their covalent radii plus 0.1 Å, and hollows of different stacking aren't told apart. Wavenumbers are with the slab held still, so by the reduced mass the stretch of a bond to one of its atoms is too low, by up to about half where that atom is much the lighter.", "search": "The learned potential PET-MAD relaxed 112 starts, which were made by bringing the free molecule down onto the face, so a form that lies behind a barrier isn't among them. It then tried 64 changes to the lowest. Another learned potential relaxed 144 more starts. DFT relaxed 4 of the proposed structures.", "known_errors": ["Against 9 binding energies of H, O and small molecules on Ru, Rh and Ir, derived from measurements, the mean absolute error was 0.33 eV (29% of the mean size) in rev-vdW-DF2, 0.49 (43%) in r²SCAN+rVV10, 0.33 (29%) in optB88-vdW and 0.29 (25%) in RPBE. In rev-vdW-DF2, all of them were too strong. RPBE's error is mostly that of NH₃ and two alkanes, which it binds too weakly or not at all. In rev-vdW-DF2, 7 differences between them of over 0.2 eV (0.61 on average) were 25% off, and 100% had the right sign. So rev-vdW-DF2 missed our pass mark (0.2 eV and 25%, with differences under 50% off and 85% right in sign). Trends between faces are barely tested. No measured case had a halogen, a precursor or a large ligand, or was on Mo or a compound.", "A random 75 early fragments were searched again, about three times as hard and from another seed. In rev-vdW-DF2 that found a state over 0.1 eV lower (3% of a mean formation energy) in 6 of them, by at most 0.8 eV. The larger ones among them had had about 50 to 65 starts on PET-MAD, where later ones have 112."], "adsorption_energy_eV": {"reaction": "SiH3N(CH3)2(g) → SiH3N(CH3)2*", "rev-vdW-DF2": -1.31, "r²SCAN+rVV10": -1.43, "optB88-vdW": -1.33, "RPBE": -0.24, "range": "1.19 eV, 110% of their mean size (0.12 eV without RPBE)", "signs": "agree"}, "formation_energy_eV": {"reaction": "2 CH4(g) + NH3(g) + SiH4(g) → SiH3N(CH3)2* + 3 H2(g)", "rev-vdW-DF2": 0.31, "r²SCAN+rVV10": 0.43, "optB88-vdW": 0.24, "RPBE": 1.89, "range": "1.65 eV, 230% of their mean size (0.19 eV without RPBE)", "signs": "agree"}, "desorption": {"about": "Whole, by detailed balance with an ideal gas, assuming that every collision sticks with no barrier, on 15 sites a nm². It may react sooner. The adsorbate's atoms vibrate harmonically on a rigid slab, with imaginary modes and those under 50 cm⁻¹ raised to that, which understates the entropy of what is loosely bound.", "°C": [200, 300, 400], "rev-vdW-DF2_zero_point_change_on_adsorbing_eV": 0.06, "free_energy_of_adsorption_at_10_Pa_eV": {"rev-vdW-DF2": [0.1, 0.37, 0.65], "r²SCAN+rVV10": [-0.02, 0.26, 0.53], "optB88-vdW": [0.08, 0.35, 0.63]}, "log10_rate_constant_per_s": {"rev-vdW-DF2": [5.0, 7.2, 8.7], "r²SCAN+rVV10": [3.8, 6.2, 7.9], "optB88-vdW": [4.8, 7.0, 8.6], "range": [1.2, 1.0, 0.8]}, "unbound_at_this_structure_or_too_weakly_bound_for_a_rate_in": ["RPBE"]}, "in_rev-vdW-DF2": {"bonded": "N to 1 Si", "bonds_to_the_slab_Å": {"N5–Si(s)": [2.01]}, "own_bonds_Å": {"C1–N5": 1.49, "N5–C6": 1.5, "N5–Si10": 1.84, "Si10–H11": 1.48, "Si10–H12": 1.5, "Si10–H13": 1.48}, "bader_charge_e": -0.05, "bader_charges_e": {"C1": 0.26, "N5": -1.51, "C6": 0.25, "Si10": 2.69}, "work_function_eV": {"clean": 4.63, "with_it": 3.62}, "largest_move_of_a_slab_atom_Å": 0.1, "wavenumbers_cm-1": "54 63 82 140 204 228 242 261 271 290 335 421 591 631 667 844 867 885 922 992 1077 1095 1151 1204 1384 1409 1419 1429 1439 1448 2141 2186 2215 2922 2928 2993 3002 3022 3030", "poses_and_their_eV_above_it_on_the_structures_mesh": [["N to 1 Si", 0.0], ["N to 1 Si", 0.03]], "structure_Å": "C1 0.00 0.00 2.57; H2 -1.01 -0.14 2.17; H3 0.62 -0.86 2.27; H4 -0.03 0.06 3.67; N5 0.60 1.25 2.02; C6 2.02 1.36 2.47; H7 2.06 1.33 3.57; H8 2.60 0.53 2.05; H9 2.45 2.31 2.11; Si10 -0.36 2.70 2.61; H11 -1.80 2.35 2.50; H12 0.03 2.81 4.05; H13 0.08 3.90 1.85; Si(s) 0.63 1.27 0.00"}, "run_times": ["a search for a fragment's poses with the learned potential PET-MAD (97 atoms): 691 s on 16 vCPUs (Intel Xeon).", "relaxations with a learned potential, and not DFT (97 atoms): 22 s on one shared H100.", "rev-vdW-DF2 relaxation of a slab, 5 runs (84 to 97 atoms): 26 to 263 s each on 16 vCPUs (AMD EPYC, Intel Xeon).", "rev-vdW-DF2 single point on a slab, with a search for lower electronic states, 3 runs (84 to 97 atoms): 16 to 178 s each on 16 vCPUs (AMD EPYC).", "r²SCAN+rVV10 single point on a slab, with a search for lower electronic states, 2 runs (84 to 97 atoms): 82 to 142 s each on 16 vCPUs (AMD EPYC).", "optB88-vdW single point on a slab, with a search for lower electronic states, 2 runs (84 to 97 atoms): 29 to 59 s each on 16 vCPUs (AMD EPYC).", "RPBE single point on a slab, with a search for lower electronic states, 2 runs (84 to 97 atoms): 19 to 86 s each on 16 vCPUs (AMD EPYC, Intel Xeon).", "rev-vdW-DF2 force constants of an adsorbate by finite differences in the DFT code, 3 runs (97 atoms): 251 to 1,023 s each on 16 vCPUs (AMD EPYC, Intel Xeon)."]}